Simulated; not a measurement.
{"formula": "V2NiPt3", "space_group": "Pmm2", "property": "plasma frequency and Fermi velocity", "method": {"name": "r²SCAN", "program": "The DFT code and BoltzTraP2 26.3.1", "known_error": "In our tests on 28 metals, its plasma frequencies missed the measured ones by 13% in the median and were mostly too high, most of all in the magnets Fe and FeSn, at 1.7 and 2.6 times the measured."}, "notes": ["BoltzTraP2 interpolated the bands from 3985 irreducible k-points. The sums over the Fermi surface are at 300 K, without spin–orbit coupling. The plasma frequency is Drude's, unscreened. All electrons are taken to have one mean free path λ, which isn't calculated. Correlations that make electrons heavier are left out.", "These are the figures of the magnetic order that is given, and can change much with that order."], "caution": "The crystal's structure or ground state is in some doubt; see the notes after the results.", "structure": {"cell": {"a": 2.695, "b": 3.72, "c": 8.194}, "sites": [["V", "1a", 0, 0, 0], ["V", "1d", 0.5, 0.5, 0.4807], ["Ni", "1a", 0, 0, 0.3231], ["Pt", "1a", 0, 0, 0.6378], ["Pt", "1d", 0.5, 0.5, 0.1694], ["Pt", "1d", 0.5, 0.5, 0.8349]], "relaxed_in": "r²SCAN", "starting_structure": "a calculated one from the Open Quantum Materials Database"}, "values": {"plasma_frequency_eV": 3.61, "rms_fermi_velocity_1e5_m_per_s": 3.24, "resistivity_times_mean_free_path_1e-16_ohm_m2": 14.4, "lowest_plasma_frequency_eV": 2.22, "highest_plasma_frequency_eV": 4.73, "resistivity_times_mean_free_path_along_best_axis_1e-16_ohm_m2": 8.8, "resistivity_times_mean_free_path_along_worst_axis_1e-16_ohm_m2": 38.4}, "ground_state": {"method": "r²SCAN", "program": "dft", "energy_above_hull_meV_per_atom": 24, "magnetic_order": "antiferromagnetic"}, "notes_on_the_results": {"notes": ["The plasma frequency is 4.73 eV along a, 3.42 along b and 2.22 along c, with a root mean square of 3.61. On their own k-mesh, these sums have 0.65 states per eV and atom at the Fermi level.", "The resistivity times λ is 8.80 × 10⁻¹⁶ Ω m² along a, 14.7 along b and 38.4 along c, with a harmonic mean of 14.4.", "The remaining notes are on the crystal's structure and ground state.", "Only some starts reach its moments, and DFT often gives such a metal moments that the real one lacks, so this one's may not be real."]}, "run_times": {"this_property": ["r²SCAN single point with band energies, 19 runs (12 atoms, 486 k-points, spin-polarised): from 44 s (bands at 93 k-points) to 1.8 min (bands at 498 k-points) on 16 vCPUs (AMD EPYC), summing to 26 min.", "BoltzTraP2, band interpolation and Boltzmann transport, 4 runs (12 atoms): from 6 s (16 bands, 93 irreducible k-points) to 19 s (18 bands, 1,409 irreducible k-points) on 4 vCPUs (Intel Xeon), summing to 41 s.", "BoltzTraP2, band interpolation and Boltzmann transport (12 atoms, 18 bands, 3,985 irreducible k-points): 73 s on 32 vCPUs (AMD EPYC).", "Together these used 7.7 vCPU-hours."]}}